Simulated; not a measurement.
{"formula": "Sc3Ag2Sn4", "space_group": "C2/m", "property": "plasma frequency and Fermi velocity", "method": {"name": "r²SCAN", "program": "The DFT code and BoltzTraP2 26.3.1", "known_error": "In our tests on 28 metals, its plasma frequencies missed the measured ones by 13% in the median and were mostly too high, most of all in the magnets Fe and FeSn, at 1.7 and 2.6 times the measured."}, "notes": ["BoltzTraP2 interpolated the bands from 796 irreducible k-points. The sums over the Fermi surface are at 300 K, without spin–orbit coupling. The plasma frequency is Drude's, unscreened. All electrons are taken to have one mean free path λ, which isn't calculated. Correlations that make electrons heavier are left out."], "structure": {"cell": {"a": 15.882, "b": 4.312, "c": 6.603, "beta": 114.84}, "sites": [["Sc", "2a", 0, 0, 0], ["Sc", "4i", 0.1221, 0, 0.6095], ["Ag", "4i", 0.3131, 0, 0.0221], ["Sn", "4i", 0.2138, 0, 0.2961], ["Sn", "4i", 0.497, 0, 0.71]], "relaxed_in": "r²SCAN", "starting_structure": "a calculated one from the Alexandria database"}, "values": {"plasma_frequency_eV": 3.29, "rms_fermi_velocity_1e5_m_per_s": 4.71, "resistivity_times_mean_free_path_1e-16_ohm_m2": 23.5, "lowest_plasma_frequency_eV": 1.92, "highest_plasma_frequency_eV": 4.07, "resistivity_times_mean_free_path_along_best_axis_1e-16_ohm_m2": 16.2, "resistivity_times_mean_free_path_along_worst_axis_1e-16_ohm_m2": 55.7}, "ground_state": {"method": "r²SCAN", "program": "dft", "energy_above_hull_meV_per_atom": 83, "magnetic_order": "none"}, "notes_on_the_results": {"notes": ["The plasma frequency is 4.07 eV at 7° from c, 3.49 along b and 1.92 at 7° from the normal to the bc plane, with a root mean square of 3.29. On their own k-mesh, these sums have 0.43 states per eV and atom at the Fermi level.", "The resistivity times λ is 16.2 × 10⁻¹⁶ Ω m² at 9° from c, 20.8 along b and 55.7 at 9° from the normal to the bc plane, with a harmonic mean of 23.5."]}, "run_times": {"this_property": ["r²SCAN single point with band energies, 5 runs (9 atoms, 243 k-points): from 10 s (bands at 112 k-points) to 25 s (bands at 796 k-points) on 16 vCPUs, summing to 96 s.", "BoltzTraP2, band interpolation and Boltzmann transport, 3 runs (9 atoms, 5 bands): from 3 s (112 irreducible k-points) to 6 s (796 irreducible k-points) on 4 vCPUs (AMD EPYC), summing to 13 s.", "Together these used 26 vCPU-minutes."]}}